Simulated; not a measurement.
{"material": "amorphous SiO₂/largely crystalline HfO₂ with an oxide layer of 75% B and 25% Ga", "family": "dipole layers between amorphous silica and largely crystalline hafnia", "design": {"dopant": "B", "codopant": "Ga", "share": 25}, "added_cations_1e14_per_cm2": {"B": 5.44, "Ga": 1.81}, "method": "Learned potentials made this structure. NEP89 quenched the two films, and PET-MAD relaxed them, and then, with every mass set to 25 u, melted the middle of the stack at 5000 K, held it at 3200 K for 4.5 ps, cooled it to 1400 K in 9 ps and then to 100 K, and relaxed it. r²SCAN at 500 eV (PAW, Γ point, dipole correction) then relaxed it for up to 12 steps, towards 0.12 eV/Å. Atoms tagged 0 stayed where the potentials put them, and those tagged 2 moved as one body. The undoped stacks' and crystalline oxides' values were calculated beforehand in the DFT code, with the same PAW files. A threshold shift is the vacuum step of a blank, which is the same stack with a layer of HfO₂, less this stack's.", "check_against_measurements": "This method missed its check: for six elements, differences between mean shifts were 0.32 V off, where 0.25 was allowed and predicting no change gives 0.44. That supports a large change's direction, and not its size. The other quantities are unchecked. No measured shift was compared for B. No measured shift was compared for Ga.", "limits": "There is no silicon channel, gate metal or fixed charge, and the layer was put at the interface by hand. The potentials have no explicit long-range electrostatics. PET-MAD's energies favour large dipoles more than r²SCAN's do, so it probably exaggerates differences between layers. The slab's free faces can set its gap. The melt's height is fixed by an assumed volume for each oxide, which the added thickness mostly repeats.", "note": "This is one small glass. Its step scatters from glass to glass by 0.6 to 1.2 V, depending on the layer, so only the mean of many is a prediction. A state's shares are as the DFT code divides it among the atoms, and another division would give other shares.", "zero_of_the_shifts": "The blank only adds HfO₂ to HfO₂, which should shift nothing, yet its vacuum step lies 0.26 ± 0.05 V from that of the stack with no layer, for an unknown cause. So the zero of these shifts is unsure by about that much, and those from the blank were mostly more negative than the measured ones.", "threshold_shift_of_all_cells_V": {"mean": 0.026, "standard_error": 0.08, "cells": 128, "mean_from_the_stack_with_no_layer": 0.29}, "r2SCAN": {"vacuum_step_hafnia_less_silica_eV": -1.342, "slab_gap_eV": 4.373, "highest_filled_state_shares": {"O": 0.95, "Si": 0.01, "Hf": 0.02, "B": 0.02, "Ga": 0.0}, "lowest_empty_state_shares": {"O": 0.43, "Si": 0.0, "Hf": 0.47, "B": 0.01, "Ga": 0.08}, "threshold_shift_V": -0.603, "largest_force_left_eV_per_angstrom": 0.115, "dopants": {"B": {"effective_coordination_number": 2.91, "oxygen_bond_angstrom": 1.372, "share_of_its_oxygens_on_Si": 0.38, "share_of_its_oxygens_on_Hf": 0.5}, "Ga": {"effective_coordination_number": 3.83, "oxygen_bond_angstrom": 1.83, "share_of_its_oxygens_on_Si": 0.38, "share_of_its_oxygens_on_Hf": 0.5}}, "Si_O_Si_bridges": 43, "oxygens_on_one_Si": 10, "O_O_bonds": 0}, "structure_from_the_learned_potentials": {"cell_angstrom": [10.5, 10.5, 29.0], "elements": "O O O O O Si Si O Si Si Si Si O O O O O O Si O O O Si O Si Si O Si Si O O O O O O Si O O O O Si O O O O Si Si Si O O O Si Si Si O O O O O O O Si O O O Si O O Si Si O O Hf Hf O Hf Hf O Hf O O O O O Hf O O O O Hf O O Hf Hf Hf Hf Hf O Hf O O Hf Hf O O O O O O O O Hf O O Hf O Hf O O O O O Hf O O Hf O O O O O Hf O O O O Hf O Hf O O O Hf O B O O O O O O O Ga Ga B O O O O B B B B O", "tags": "11100010101011010011110001001100010111001110101101010011110111000111000021212112221112111112212111112221211122222222222121111112212221112112122211111111111111111111", "positions_angstrom": [[7.577, 0.889, 9.799], [1.012, 7.835, 9.759], [0.616, 10.012, 12.653], [3.056, 2.138, 5.417], [9.836, 2.84, 7.709], [6.588, 8.017, 8.666], [8.366, 4.992, 11.31], [6.633, 6.939, 7.462], [2.59, 8.199, 9.39], [5.746, 5.693, 6.974], [3.784, 4.128, 11.609], [9.728, 3.36, 6.155], [9.466, 9.666, 10.53], [6.151, 10.359, 14.206], [7.892, 8.933, 8.512], [2.922, 3.291, 10.492], [4.562, 0.267, 6.584], [6.863, 2.815, 7.649], [5.679, 6.403, 11.24], [0.8, 3.168, 11.982], [7.158, 1.767, 12.127], [6.289, 7.318, 10.075], [1.737, 2.535, 6.25], [1.404, 1.349, 7.326], [3.181, 6.99, 6.83], [0.256, 6.369, 10.042], [0.522, 5.616, 8.658], [4.098, 9.515, 7.45], [9.805, 9.361, 12.06], [3.247, 9.448, 12.999], [2.936, 9.624, 8.602], [5.341, 8.984, 8.34], [10.031, 4.957, 6.28], [2.39, 1.033, 11.629], [1.696, 6.51, 6.428], [1.682, 2.304, 10.921], [3.392, 8.197, 10.77], [4.352, 7.902, 15.21], [3.284, 7.019, 8.464], [5.412, 4.876, 8.335], [2.114, 0.112, 12.929], [0.672, 1.777, 9.772], [4.518, 5.368, 10.864], [1.871, 3.975, 7.019], [4.757, 3.239, 12.541], [6.883, 3.196, 6.055], [1.17, 4.672, 12.524], [4.831, 3.495, 14.169], [3.531, 8.483, 6.328], [9.087, 4.668, 12.697], [0.426, 2.668, 5.294], [4.295, 8.81, 11.945], [5.512, 3.273, 8.45], [0.095, 1.511, 8.282], [9.156, 6.103, 10.372], [8.142, 3.595, 10.492], [0.97, 5.754, 11.333], [6.937, 5.594, 11.815], [6.562, 4.777, 5.925], [4.882, 5.095, 14.425], [2.132, 0.934, 14.293], [8.54, 10.2, 9.295], [9.449, 0.382, 8.184], [4.343, 6.039, 6.249], [8.344, 2.953, 5.447], [7.177, 2.267, 10.609], [5.742, 2.745, 9.958], [5.11, 7.406, 12.467], [0.892, 5.282, 7.12], [4.426, 1.811, 6.208], [4.299, 2.592, 7.631], [5.72, 2.302, 5.359], [7.398, 1.824, 23.276], [0.324, 3.654, 19.466], [2.145, 0.68, 23.695], [8.958, 0.491, 18.106], [3.897, 1.83, 23.275], [5.575, 9.434, 20.058], [6.729, 1.233, 15.415], [2.142, 5.934, 23.703], [0.394, 3.084, 21.696], [9.145, 8.373, 23.644], [1.707, 2.312, 18.664], [2.184, 9.202, 20.039], [3.66, 3.171, 19.417], [5.649, 0.68, 23.698], [6.249, 2.964, 14.684], [8.424, 6.861, 18.6], [5.288, 1.007, 16.626], [7.554, 3.258, 19.531], [6.539, 6.382, 16.477], [0.392, 5.609, 21.888], [3.892, 7.084, 23.273], [3.066, 8.082, 16.593], [9.145, 9.741, 22.166], [5.517, 5.467, 18.142], [7.436, 8.208, 19.508], [5.634, 4.17, 19.95], [8.535, 5.845, 16.865], [8.472, 1.003, 16.315], [9.142, 5.932, 23.706], [0.394, 1.826, 23.276], [5.646, 9.745, 22.17], [7.122, 1.424, 18.921], [5.644, 5.936, 23.702], [9.428, 2.262, 19.0], [9.089, 4.458, 20.154], [4.286, 1.372, 19.389], [7.397, 0.358, 21.878], [5.644, 3.122, 23.65], [9.146, 3.118, 23.658], [2.144, 9.747, 22.166], [2.141, 8.375, 23.639], [0.394, 8.335, 21.686], [7.395, 7.081, 23.275], [0.394, 0.362, 21.88], [9.144, 4.491, 22.183], [7.404, 3.081, 21.697], [5.641, 8.376, 23.645], [5.439, 9.797, 11.428], [3.895, 8.336, 21.686], [2.263, 1.616, 16.527], [5.799, 6.78, 14.631], [9.721, 7.391, 16.178], [7.322, 9.546, 18.05], [5.507, 0.268, 18.385], [4.198, 4.094, 17.785], [7.399, 8.33, 21.688], [3.894, 5.608, 21.89], [8.339, 9.639, 12.873], [3.898, 0.362, 21.882], [5.645, 4.496, 22.18], [2.146, 3.121, 23.65], [0.487, 0.448, 17.744], [2.125, 4.382, 20.096], [7.344, 4.395, 17.887], [0.393, 7.083, 23.272], [9.596, 7.824, 12.647], [4.002, 8.17, 19.576], [9.143, 0.675, 23.696], [9.328, 9.411, 19.842], [7.397, 5.608, 21.889], [2.142, 4.494, 22.179], [3.896, 3.084, 21.693], [8.414, 8.23, 13.267], [8.864, 4.949, 15.084], [1.405, 6.613, 16.737], [3.758, 6.801, 18.038], [0.05, 5.012, 17.88], [0.477, 4.993, 13.956], [2.764, 4.736, 12.723], [7.528, 7.565, 13.95], [0.491, 8.536, 19.798], [6.624, 0.098, 12.52], [2.68, 1.77, 15.245], [1.311, 8.646, 15.706], [3.578, 2.738, 14.888], [3.94, 9.347, 17.901], [5.762, 6.959, 19.549], [0.53, 7.614, 16.097], [0.783, 6.178, 17.93], [9.591, 4.891, 13.967], [1.459, 1.39, 17.619], [0.876, 6.957, 19.02]]}, "structure_after_r2SCAN": {"cell_angstrom": [10.5, 10.5, 29.0], "elements": "O O O O O Si Si O Si Si Si Si O O O O O O Si O O O Si O Si Si O Si Si O O O O O O Si O O O O Si O O O O Si Si Si O O O Si Si Si O O O O O O O Si O O O Si O O Si Si O O Hf Hf O Hf Hf O Hf O O O O O Hf O O O O Hf O O Hf Hf Hf Hf Hf O Hf O O Hf Hf O O O O O O O O Hf O O Hf O Hf O O O O O Hf O O Hf O O O O O Hf O O O O Hf O Hf O O O Hf O B O O O O O O O Ga Ga B O O O O B B B B O", "tags": "11100010101011010011110001001100010111001110101101010011110111000111000021212112221112111112212111112221211122222222222121111112212221112112122211111111111111111111", "positions_angstrom": [[7.586, 0.895, 9.812], [1.022, 7.828, 9.767], [0.559, 10.093, 12.749], [3.056, 2.138, 5.417], [9.836, 2.84, 7.709], [6.588, 8.017, 8.666], [8.357, 4.998, 11.361], [6.633, 6.939, 7.462], [2.596, 8.201, 9.396], [5.746, 5.693, 6.974], [3.787, 4.137, 11.641], [9.728, 3.36, 6.155], [9.494, 9.691, 10.537], [6.301, 10.44, 14.406], [7.892, 8.933, 8.512], [2.926, 3.283, 10.534], [4.562, 0.267, 6.584], [6.863, 2.815, 7.649], [5.662, 6.431, 11.263], [0.775, 3.185, 11.99], [7.144, 1.763, 12.153], [6.27, 7.351, 10.092], [1.737, 2.535, 6.25], [1.404, 1.349, 7.326], [3.181, 6.99, 6.83], [0.263, 6.361, 10.05], [0.522, 5.616, 8.658], [4.098, 9.515, 7.45], [9.796, 9.408, 12.082], [3.164, 9.43, 13.049], [2.936, 9.624, 8.602], [5.341, 8.984, 8.34], [10.031, 4.957, 6.28], [2.348, 1.036, 11.68], [1.696, 6.51, 6.428], [1.67, 2.308, 10.945], [3.404, 8.232, 10.774], [4.412, 7.982, 15.332], [3.284, 7.019, 8.464], [5.412, 4.876, 8.335], [2.084, 0.15, 13.01], [0.678, 1.786, 9.774], [4.502, 5.387, 10.892], [1.871, 3.975, 7.019], [4.782, 3.28, 12.576], [6.883, 3.196, 6.055], [1.173, 4.683, 12.536], [4.885, 3.556, 14.2], [3.531, 8.483, 6.328], [9.038, 4.718, 12.78], [0.426, 2.668, 5.294], [4.247, 8.823, 12.005], [5.512, 3.273, 8.45], [0.095, 1.511, 8.282], [9.17, 6.087, 10.407], [8.141, 3.59, 10.557], [1.0, 5.75, 11.329], [6.924, 5.621, 11.818], [6.562, 4.777, 5.925], [4.914, 5.162, 14.452], [2.191, 1.013, 14.346], [8.543, 10.204, 9.304], [9.449, 0.382, 8.184], [4.343, 6.039, 6.249], [8.344, 2.953, 5.447], [7.169, 2.262, 10.639], [5.746, 2.747, 9.96], [5.083, 7.424, 12.497], [0.892, 5.282, 7.12], [4.426, 1.811, 6.208], [4.299, 2.592, 7.631], [5.72, 2.302, 5.359], [7.546, 2.106, 23.437], [0.462, 3.925, 19.598], [2.293, 0.963, 23.856], [9.072, 0.774, 18.273], [4.045, 2.113, 23.436], [5.726, 9.727, 20.209], [6.899, 1.404, 15.516], [2.29, 6.216, 23.864], [0.542, 3.366, 21.858], [9.293, 8.656, 23.805], [1.84, 2.609, 18.704], [2.332, 9.479, 20.186], [3.813, 3.468, 19.564], [5.798, 0.963, 23.859], [6.33, 3.054, 14.674], [8.462, 7.154, 18.626], [5.485, 1.285, 16.76], [7.703, 3.534, 19.697], [6.612, 6.534, 16.533], [0.54, 5.892, 22.049], [4.04, 7.366, 23.434], [3.193, 8.334, 16.747], [9.293, 10.024, 22.327], [5.676, 5.754, 18.301], [7.576, 8.493, 19.65], [5.771, 4.452, 20.106], [8.635, 6.06, 16.937], [8.628, 1.321, 16.488], [9.29, 6.214, 23.867], [0.542, 2.109, 23.437], [5.794, 10.028, 22.331], [7.259, 1.688, 19.131], [5.792, 6.219, 23.863], [9.551, 2.552, 19.156], [9.242, 4.741, 20.312], [4.394, 1.66, 19.502], [7.545, 0.641, 22.039], [5.792, 3.405, 23.811], [9.294, 3.401, 23.819], [2.292, 10.03, 22.328], [2.29, 8.658, 23.8], [0.542, 8.618, 21.847], [7.543, 7.364, 23.436], [0.542, 0.645, 22.041], [9.292, 4.774, 22.344], [7.552, 3.364, 21.858], [5.789, 8.659, 23.806], [5.387, 9.857, 11.589], [4.044, 8.618, 21.848], [2.355, 1.669, 16.606], [5.823, 6.844, 14.699], [9.865, 7.562, 16.234], [7.454, 9.828, 18.194], [5.646, 0.559, 18.532], [4.354, 4.394, 17.935], [7.548, 8.613, 21.849], [4.042, 5.891, 22.051], [8.312, 9.648, 12.857], [4.046, 0.644, 22.043], [5.793, 4.779, 22.341], [2.295, 3.404, 23.811], [0.607, 0.678, 17.964], [2.258, 4.644, 20.244], [7.491, 4.648, 18.046], [0.541, 7.366, 23.433], [9.613, 7.86, 12.649], [4.152, 8.467, 19.73], [9.292, 0.958, 23.857], [9.45, 9.68, 20.016], [7.545, 5.89, 22.05], [2.29, 4.777, 22.34], [4.045, 3.366, 21.854], [8.416, 8.242, 13.255], [8.925, 5.107, 15.17], [1.54, 6.891, 16.931], [3.871, 7.085, 18.227], [0.149, 5.288, 18.021], [0.484, 5.036, 13.958], [2.761, 4.722, 12.759], [7.538, 7.574, 13.945], [0.631, 8.848, 19.955], [6.593, 0.137, 12.668], [2.749, 1.839, 15.314], [1.443, 8.863, 15.801], [3.662, 2.792, 14.958], [4.116, 9.61, 18.026], [5.902, 7.248, 19.704], [0.668, 7.836, 16.211], [0.869, 6.463, 18.098], [9.601, 4.977, 14.021], [1.585, 1.603, 17.747], [0.901, 7.246, 19.183]]}, "run_times": ["melt and quench of 2 cells with the learned potential PET-MAD, 64 runs (164 atoms): 2,203 to 5,410 s each on 4 vCPUs (AMD EPYC, Intel Xeon).", "r²SCAN relaxation, 128 runs (164 atoms): 99 to 746 s each on 16 vCPUs (AMD EPYC, Intel Xeon).", "HSE06 single point, 4 runs (164 atoms): 382 to 985 s each on 16 vCPUs (AMD EPYC, Intel Xeon)."]}